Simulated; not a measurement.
{"formula": "EuAu2Si2", "space_group": "I4/mmm", "property": "surface energy and work function", "of": {"face": "(0 0 1)", "termination": "half a plane of Au, with Si at 1.37 Å beneath it as cut"}, "method": {"name": "r²SCAN on a slab", "program": "dft", "known_error": "In our r²SCAN tests on four faces of Fe and Ni, work functions were 0.25 to 1.0 eV too low, and Fe's mean surface energy matched measurement; other magnets' are untested."}, "notes": ["The slab was started in the crystal's magnetic order, and no other was tried at the face.", "The surface stress is rough: in our test on one face of a metal, it went from 0.8 to 1.9 N/m with the mesh and the thickness.", "The moments are sizes, for each element's outermost atoms, however deep those lie. Each is within a sphere whose radius is about 0.4 of its atom's shortest bond, so a change in that bond at the face changes the value by that alone.", "The cut leaves half of one plane on each side, and a face that ends in a whole plane can have very different values.", "The cut breaks 21.1 Au–Au (3.08 Å), 21.1 Au–Si (2.57 Å) and 21.1 Eu–Au (3.34 Å) bonds per nm², for the two new faces together.", "The slab is bare and stoichiometric. A learned potential (PET-OMat) chose its cut and starting positions, from which r²SCAN relaxed it. A reconstruction may have been missed, and no other thickness was tried.", "The values leave out spin–orbit coupling.", "The remaining notes are on the crystal's structure and ground state.", "r²SCAN puts Eu's filled 4f levels too high, which narrows the gap of a compound of divalent Eu or closes it, and its volume can be 5% too small.", "r²SCAN can choose the wrong magnetic order in a metal."], "values": {"surface_energy_J_per_m2": 1.27, "work_function_eV": 4.33, "tensile_surface_stress_averaged_over_directions_N_per_m": -0.6, "outer_atoms_move_out_from_slab_middle_A": {"Au": -0.4}, "moment_within_spheres_of_topmost_atoms_μB": {"Eu": 6.72}, "their_moment_within_spheres_in_the_crystal_μB": {"Eu": 6.76}}, "structure": {"cell": {"a": 4.353, "c": 10.139}, "sites": [["Eu", "2a", 0, 0, 0], ["Au", "4d", 0, 0.5, 0.25], ["Si", "4e", 0, 0, 0.385]], "relaxed_in": "r²SCAN", "starting_structure": "a measured one from the Crystallography Open Database", "slab": {"atoms": 30, "thickness_A": 15.2, "surface_cell": {"a": 4.35, "b": 8.71, "gamma": 90.0}}}, "ground_state": {"method": "r²SCAN", "program": "dft", "energy_above_hull_meV_per_atom": 0, "magnetic_order": "antiferromagnetic"}, "notes_on_the_results": {"notes": ["Another cut of this face gives 1.32 J/m², as the mean of its two sides.", "Another cut of this face gives 1.42 J/m².", "The remaining notes are on the crystal's structure and ground state.", "Spin–orbit coupling takes the ground state's density of states at the Fermi level from 0.47 to 0.58 per eV per atom."]}, "run_times": {"this_property": ["The learned potential PET-OMat, first guess at the structure, which DFT may not use (10 atoms): 7 s on 4 vCPUs (AMD EPYC).", "The learned potential PET-OMat, screening and relaxations of candidate slabs, 3 runs (at most 96 atoms): from 39 s (1 face) to 3.0 min (12 faces) on 16 vCPUs (AMD EPYC), summing to 4.5 min.", "r²SCAN relaxation in a fixed cell, 6 runs (spin-polarised, cell with vacuum): from 55 s (30 atoms, 45 k-points, 4 steps) to 3.0 min (30 atoms, 45 k-points, 5 steps) on 16 vCPUs (AMD EPYC), summing to 12 min.", "r²SCAN single point, 10 runs (spin-polarised): from 38 s (10 atoms, 1,183 k-points) to 2.6 min (30 atoms, 91 k-points, cell with vacuum) on 16 vCPUs (AMD EPYC), summing to 18 min.", "Together these used 9.3 vCPU-hours.", "These runs were for 6 cuts of its faces together."]}}